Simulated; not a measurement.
{"formula": "Tl2ThSnS4", "space_group": "P2/m", "property": "band gap", "method": {"name": "HSE06, without phonons or spin–orbit coupling, but for the values that name the coupling", "program": "dft", "known_error": "In our tests on 150 semiconductors to which it gave 1 to 4 eV, HSE06 missed the measured gap by 0.3 eV on average, and was up to about 1 eV too narrow in ionic ones."}, "notes": ["The change that spin–orbit coupling makes to the gap is from HSE06 made self-consistent with it.", "In our tests on 16 gaps under 4 eV, HSE06 with the coupling was 0.2 eV narrower than measured on average, and it can be 1 eV narrower in an ionic crystal.", "Coordinates of k are in the reciprocal axes of the conventional cell."], "values": {"band_gap_eV": 1.35, "gap_type": "indirect", "valence_top_at": "zone-boundary point k = (0.5, 0, −0.5)", "conduction_bottom_at": "zone-boundary point k = (0.5, 0.5, −0.5)", "least_direct_gap_eV": 1.71, "least_direct_gap_at": "Γ", "band_gap_with_spin_orbit_eV": 1.21, "least_direct_gap_with_spin_orbit_eV": 1.55}, "structure": {"cell": {"a": 7.252, "b": 4.173, "c": 7.674, "beta": 107.82}, "sites": [["Tl", "1a", 0, 0, 0], ["Tl", "1e", 0.5, 0.5, 0], ["Th", "1f", 0, 0.5, 0.5], ["Sn", "1g", 0.5, 0, 0.5], ["S", "2m", 0.2261, 0, 0.7052], ["S", "2n", 0.2507, 0.5, 0.2934]], "relaxed_in": "r²SCAN+rVV10", "starting_structure": "a calculated one from the Alexandria database"}, "ground_state": {"method": "r²SCAN+rVV10", "program": "dft", "energy_above_hull_meV_per_atom": 49, "band_gap_eV": 1.03, "band_gap_with_spin_orbit_eV": 0.88, "magnetic_order": "none"}, "run_times": {"this_property": ["HSE06 single point with band energies (8 atoms, 72 k-points, bands at 3 k-points): 13 s on 16 vCPUs (Intel Xeon).", "HSE06 single point (8 atoms, 16 k-points): 5 s on 16 vCPUs (AMD EPYC).", "HSE06+SOC single point (8 atoms, 16 k-points): 23 s on 16 vCPUs (AMD EPYC).", "Together these used 11 vCPU-minutes."]}}